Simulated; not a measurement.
{"formula": "SrCa3O4", "space_group": "Pm-3m", "property": "point defect", "of": {"defect": "Cl on O's site", "site": ["O", "1b", 0.5, 0.5, 0.5]}, "method": {"name": "r²SCAN supercell at one k-point, searched from several starting structures in PBEsol, corrected for its size, and set against HSE06's band edges", "program": "VASP 6.6.1, with our DFT code for the band edges and the permittivity, and pydefect 0.10.1 for the correction"}, "notes": ["The remaining notes are on the crystal's structure and ground state.", "The gap in r²SCAN is typically 20 to 30% too narrow, by our tests."], "caution": "Some of these results are doubtful; see the notes after them.", "structure": {"cell": {"a": 4.901}, "sites": [["Sr", "1a", 0, 0, 0], ["Ca", "3c", 0, 0.5, 0.5], ["O", "1b", 0.5, 0.5, 0.5], ["O", "3d", 0.5, 0, 0]], "relaxed_in": "r²SCAN", "starting_structure": "a calculated one from the Materials Project"}, "values": {"host_band_gap_eV": 5.03, "stable_charges": [1, 0], "transition_levels": [{"charges": "+1/0", "above_valence_band_eV": 5.0, "below_conduction_band_eV": 0.03, "kind": "shallow donor"}], "formation_energy_with_fermi_level_at_valence_band_top_eV": {"+1": -2.2, "0": 2.79}, "formation_energy_with_fermi_level_in_mid_gap_eV": 0.31, "growth_for_these_energies": {"favours_the_defect": "most", "chemical_potentials_from_elements_at_0_K_eV": {"Cl": -4.38, "O": -5.95}, "in_equilibrium_with": ["the phases into which the crystal would decompose, in its place", "elemental Sr", "solid SrO from the Materials Project", "solid Sr₄OCl₆ from the Materials Project"]}}, "ground_state": {"method": "r²SCAN", "program": "our DFT code", "energy_above_hull_meV_per_atom": 45, "magnetic_order": "none"}, "notes_on_the_results": {"notes": ["Charges from +1 to −1 were calculated, in a supercell of 64 atoms whose images lie 9.8 Å apart. There, at one mean-value k-point, away from Γ, VASP relaxed ten defect structures with PBEsol, and then, with r²SCAN, the best at each charge that the defect held. A relaxation stops, often at its first step in the second functional, once it is predicted to gain under 4 meV more in the first or 8 meV in the second, and that gain is counted. One that runs out of steps may have up to 50 meV left. The size correction (after Kumagai and Oba) uses a static permittivity of 18.2. Of two sites it is on the one that is lowest at a charge of +1, by 0.41 eV in PBEsol. Its other charges were started only there, and on another site its levels may differ.", "Aligned by the mean electrostatic potential, HSE06's valence-band top lies 0.77 eV below r²SCAN's, and its conduction-band bottom 0.37 eV above r²SCAN's, whose gap is 3.88 eV with the supercell's settings. Unless it is said below, a deep level stays put while those edges move, so its depth changes by that edge's shift.", "The level (+1/0) is shallow: no deeper state of its electron was found by a search that began in PBEsol, and a hydrogen-like model with a calculated band mass of 0.69 free-electron masses binds it by roughly 0.028 eV.", "At a charge of +1, it has 6 Ca at 2.67 Å, where O had 6 Ca at 2.45 Å.", "These energies put the crystal 45 meV per atom above its competing phases of other formulas, so it is taken as level with them, which narrows the chemical potentials' range or fixes them.", "At a charge of −1 the extra electrons spread widely from each of the search's usual starting structures that settled in PBEsol, whose conduction band lies too low. So three distorted starting structures were relaxed again at a k-point where that band lies 1.17 eV higher. None gave a settled structure with those electrons localised in the gap. A DX centre isn't ruled out.", "Cl₂ and O₂ are taken as no richer than at 1000 K and 1 bar, and all else is at 0 K. With the Fermi level less than 2.20 eV above the valence-band top its energy is below zero, so it would form until it had pushed the Fermi level back.", "Only the nearest neighbours are listed, so longer bonds may be left out. HSE06 often makes so wide a gap too narrow, by a few tenths of an eV or, in the widest, by over 2 eV, so levels may lie further from one edge or both than is given, and one just inside the true gap may be missed. The edges' error also passes into the formation energies of charged states, and of those with a shallow or localised carrier."], "on_the_method": {"known_error": "Twenty donors' levels were 0.15 eV from measured ones on average, but the seven deeper than 0.1 eV were 0.4 off and the worst 1.4; formation energies were 0.5 eV off for Schottky and Frenkel pairs, nearly all in halides, and a like calculation of neutral oxygen vacancies was 0.8 eV off."}}, "run_times": {"this_property": ["Our DFT code, r²SCAN single point (8 atoms, 5×5×5 k-mesh): 4 s on 4 vCPUs (Intel Xeon 6975P-C).", "Our DFT code, HSE06 single point (8 atoms, 54 k-points): 6 s on 16 vCPUs (Intel Xeon).", "Our DFT code, r²SCAN single point with band energies (8 atoms, 256 k-points, bands at 4 k-points): 6 s on 4 vCPUs (Intel Xeon 6975P-C).", "Our DFT code, r²SCAN DFPT Γ-point phonons, permittivity and Born charges with their ground state (8 atoms, 5×5×5 k-mesh, further k-points of its own for the field's response): 37 s on 4 vCPUs (Intel Xeon Platinum 8375C).", "pydefect, finite-size charge corrections, 9 runs: 2 to 4 s each on 4 vCPUs (AMD EPYC), summing to 24 s.", "Its runs, timed or not, include those on the perfect crystal, and any on an element, but not those behind its hull of competing phases."]}}